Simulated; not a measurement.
{"material": "amorphous B₀.₉Mg₀.₁O₁.₄₅ on GaN", "family": "amorphous insulators on GaN and silicon carbide", "design": {"channel": "GaN", "host": "B", "guest": "Mg", "share": 0.1, "nitrogen": 0}, "what": "one cell of amorphous B₀.₉Mg₀.₁O₁.₄₅", "formula": "Mg5B48O77", "method": "Quenched from the melt with the learned potential PET-MAD, which also gave the vibrations, and relaxed with its cell in r²SCAN (our DFT code). The gap with vibrations is from one snapshot, so its difference from the gap at rest is noisy. A gap is at Γ. It passes over one filled level for every 20 anions, and up to as many empty ones that are spread over fewer than ten atoms. The optical permittivity is from r²SCAN in VASP.", "check_against_measurements": {"summary": "Barriers for holes were compared with 18 photoemission values from three groups, mostly of simple oxides on GaN. A change of insulator within one group's values was 0.63 eV off, against 1.03 eV for predicting no change, but among the metal oxides alone it was hardly better than predicting no change. Barriers for electrons failed the same check (1.6 eV off, no better than no change), and oxynitrides, the interface's own dipole and the other properties are unchecked.", "properties": {"barrier for holes": {"bar": "missed, with an error in a change of 0.63 eV, where 0.5 was allowed and predicting no change gives 1.03", "least_change_taken_as_resolved": "0.65 eV"}}, "failed": {"barrier for electrons": "an error in a change of 1.63 eV, against a bar of 0.50 and 1.60 for predicting no change"}}, "known_limit": "Against 12 measured cases on GaN and SiC, ten of this method's conduction edges were within about 0.8 eV, as often high as low. MgO's was about 3 eV too low, and that of an oxide of Al and Ti 1.5 eV too high. So a change in the barrier for electrons between insulators was no better than predicting none.", "caveats": ["By our own rule, a cell is partly crystallised if its cations' strongest Bragg peak is over half a perfect crystal's. Glassy ones have 0.15 to 0.4 of it, and some lie between.", "The hybrid's gaps of these glasses can miss those of real films by about 2 eV either way. Silica's is 9.9 eV against a measured 8.9 (Afanas'ev and Stesmans, 2000), and MgO's barriers on GaN are 2.3 eV for holes and 0.1 for electrons, against a measured 1.2 and 2.8 (Supardan and colleagues, 2019)."], "quench_ps": 14.7, "partly_crystallised": false, "density_g_cm3": 1.581, "optical_permittivity_zz": 1.959, "gap_ev": {"r2scan": 5.688, "hse06": 6.718, "dielectric_dependent_pbe0": 9.978, "dielectric_dependent_pbe0_with_vibrations": 9.731}, "cations": {"B": {"anions_around": 3.042, "median_bond_angstrom": 1.366}, "Mg": {"anions_around": 4.8, "median_bond_angstrom": 2.02}}, "largest_force_left_ev_angstrom": 0.052, "structure_from_learned_potential": {"lattice_angstrom": [[12.459, 0.0, 0.0], [0.0, 12.459, 0.0], [0.0, 0.0, 12.459]], "sites_fractional": [["Mg", 0.8376, 0.6122, 0.2926], ["O", 0.5642, 0.1434, 0.9558], ["O", 0.5914, 0.2524, 0.1124], ["B", 0.8432, 0.7925, 0.6012], ["B", 0.6469, 0.4181, 0.2641], ["B", 0.896, 0.5613, 0.0521], ["O", 0.8905, 0.2336, 0.5028], ["O", 0.6679, 0.3253, 0.3129], ["Mg", 0.1429, 0.0369, 0.3279], ["O", 0.8019, 0.7911, 0.5005], ["O", 0.1018, 0.1065, 0.5766], ["B", 0.6398, 0.5972, 0.3534], ["O", 0.6834, 0.9425, 0.0052], ["O", 0.6813, 0.9061, 0.1922], ["B", 0.8814, 0.8105, 0.129], ["O", 0.9885, 0.8206, 0.1413], ["O", 0.2453, 0.332, 0.1719], ["O", 0.024, 0.9354, 0.9937], ["B", 0.2743, 0.6486, 0.4839], ["O", 0.5523, 0.2071, 0.7759], ["O", 0.6446, 0.7163, 0.2064], ["O", 0.2893, 0.5437, 0.4406], ["B", 0.2595, 0.6453, 0.6897], ["O", 0.3672, 0.23, 0.7222], ["Mg", 0.3033, 0.8823, 0.416], ["B", 0.0567, 0.1896, 0.1266], ["O", 0.0469, 0.9325, 0.6015], ["B", 0.3941, 0.7557, 0.1318], ["O", 0.9381, 0.4137, 0.4724], ["O", 0.4759, 0.3878, 0.0321], ["B", 0.9055, 0.0208, 0.8237], ["O", 0.4511, 0.9143, 0.4422], ["B", 0.1967, 0.4846, 0.4173], ["B", 0.8171, 0.2067, 0.4255], ["B", 0.5494, 0.3535, 0.0989], ["B", 0.8076, 0.1858, 0.8838], ["O", 0.7124, 0.6636, 0.4042], ["B", 0.9381, 0.1372, 0.2795], ["B", 0.2872, 0.1973, 0.3958], ["O", 0.1051, 0.8104, 0.7299], ["B", 0.8009, 0.8516, 0.7815], ["B", 0.132, 0.2968, 0.8021], ["B", 0.0607, 0.8759, 0.0779], ["O", 0.1816, 0.0138, 0.9154], ["B", 0.9979, 0.5006, 0.4349], ["O", 0.1659, 0.8711, 0.1014], ["O", 0.9492, 0.7733, 0.6214], ["O", 0.1799, 0.1779, 0.4169], ["B", 0.538, 0.7115, 0.2498], ["O", 0.6259, 0.8348, 0.4363], ["O", 0.2342, 0.9194, 0.2731], ["O", 0.1059, 0.5075, 0.4686], ["O", 0.2025, 0.7542, 0.8793], ["B", 0.1181, 0.1902, 0.5111], ["O", 0.9628, 0.1816, 0.1775], ["B", 0.0276, 0.5899, 0.8977], ["B", 0.3025, 0.1838, 0.7964], ["B", 0.6347, 0.258, 0.3932], ["B", 0.0322, 0.8379, 0.6514], ["B", 0.2881, 0.0334, 0.9226], ["B", 0.3832, 0.879, 0.9762], ["B", 0.2358, 0.2309, 0.2118], ["O", 0.3107, 0.1969, 0.288], ["O", 0.3179, 0.5954, 0.9968], ["O", 0.8892, 0.9182, 0.7894], ["B", 0.5886, 0.1563, 0.0623], ["O", 0.8204, 0.7763, 0.2166], ["O", 0.0655, 0.2207, 0.0218], ["O", 0.3421, 0.1011, 0.8574], ["O", 0.8609, 0.5614, 0.1451], ["O", 0.5348, 0.6211, 0.3338], ["B", 0.4641, 0.2239, 0.4956], ["O", 0.5263, 0.2497, 0.4097], ["O", 0.6926, 0.5098, 0.3134], ["O", 0.6119, 0.0692, 0.1272], ["O", 0.0211, 0.6986, 0.8624], ["B", 0.7073, 0.7673, 0.4505], ["B", 0.7516, 0.8651, 0.9703], ["Mg", 0.3641, 0.624, 0.3077], ["O", 0.1842, 0.9671, 0.472], ["O", 0.8868, 0.2268, 0.9475], ["O", 0.8313, 0.8222, 0.0326], ["O", 0.7092, 0.2053, 0.4516], ["B", 0.0749, 0.0001, 0.9194], ["O", 0.9948, 0.0599, 0.3234], ["O", 0.3, 0.7251, 0.414], ["B", 0.9666, 0.3127, 0.5013], ["O", 0.2976, 0.7634, 0.1828], ["B", 0.6068, 0.195, 0.8688], ["O", 0.0084, 0.0518, 0.849], ["O", 0.7393, 0.8293, 0.8682], ["B", 0.2308, 0.8551, 0.1889], ["O", 0.3285, 0.7154, 0.7401], ["O", 0.154, 0.1626, 0.1827], ["O", 0.0434, 0.5129, 0.8159], ["B", 0.7105, 0.8018, 0.2036], ["O", 0.3489, 0.9789, 0.9982], ["B", 0.1057, 0.7522, 0.8226], ["O", 0.4331, 0.8187, 0.0539], ["O", 0.7743, 0.807, 0.686], ["B", 0.9949, 0.2429, 0.9384], ["O", 0.1665, 0.3855, 0.7472], ["O", 0.9566, 0.5747, 0.3732], ["B", 0.2183, 0.5948, 0.9824], ["O", 0.3557, 0.2067, 0.479], ["O", 0.1175, 0.5776, 0.9826], ["O", 0.9273, 0.5616, 0.9557], ["O", 0.2395, 0.6628, 0.5846], ["O", 0.4577, 0.6697, 0.1686], ["O", 0.821, 0.0897, 0.8291], ["O", 0.5073, 0.2211, 0.5957], ["O", 0.1987, 0.2115, 0.8126], ["O", 0.2036, 0.4101, 0.3364], ["B", 0.1164, 0.9987, 0.5492], ["B", 0.5218, 0.8545, 0.3934], ["O", 0.3261, 0.5, 0.2173], ["B", 0.3025, 0.7679, 0.8318], ["B", 0.4746, 0.2168, 0.7003], ["O", 0.8466, 0.1815, 0.324], ["B", 0.2619, 0.4173, 0.2419], ["O", 0.3751, 0.8356, 0.8757], ["O", 0.0715, 0.2876, 0.5257], ["O", 0.5904, 0.4327, 0.1728], ["B", 0.6575, 0.9732, 0.108], ["O", 0.7104, 0.2345, 0.8779], ["O", 0.0328, 0.2919, 0.8484], ["Mg", 0.419, 0.5174, 0.0898], ["O", 0.2119, 0.5674, 0.7476], ["B", 0.1362, 0.4887, 0.767], ["O", 0.496, 0.8057, 0.2945]]}, "structure_after_r2scan": {"lattice_angstrom": [[11.951, -0.027, -0.242], [-0.027, 12.968, 0.037], [-0.242, 0.037, 12.694]], "sites_fractional": [["Mg", 0.8395, 0.5638, 0.3376], ["O", 0.5409, 0.1943, 0.9495], ["O", 0.5401, 0.2577, 0.1244], ["B", 0.8604, 0.8186, 0.5735], ["B", 0.6275, 0.416, 0.2717], ["B", 0.8897, 0.5556, 0.0951], ["O", 0.9036, 0.1932, 0.4883], ["O", 0.6677, 0.3259, 0.3096], ["Mg", 0.1528, 0.029, 0.3355], ["O", 0.8189, 0.7812, 0.4796], ["O", 0.1275, 0.0765, 0.5952], ["B", 0.6306, 0.6003, 0.3414], ["O", 0.6586, 0.9899, 0.9606], ["O", 0.6188, 0.9082, 0.1247], ["B", 0.8601, 0.8523, 0.0669], ["O", 0.9714, 0.8506, 0.0972], ["O", 0.2623, 0.3242, 0.1971], ["O", 0.0439, 0.9497, 0.9593], ["B", 0.2543, 0.6433, 0.4848], ["O", 0.6044, 0.2233, 0.7762], ["O", 0.6253, 0.7346, 0.1894], ["O", 0.2787, 0.5457, 0.4427], ["B", 0.2083, 0.6227, 0.6801], ["O", 0.4071, 0.2565, 0.7419], ["Mg", 0.3078, 0.8672, 0.4085], ["B", 0.0822, 0.1773, 0.144], ["O", 0.1442, 0.9041, 0.6412], ["B", 0.3466, 0.7289, 0.1057], ["O", 0.9391, 0.372, 0.5027], ["O", 0.4448, 0.4037, 0.0368], ["B", 0.9315, 0.0496, 0.7997], ["O", 0.4594, 0.9023, 0.4435], ["B", 0.2021, 0.4654, 0.4352], ["B", 0.8208, 0.1855, 0.4103], ["B", 0.5102, 0.3594, 0.1088], ["B", 0.8335, 0.1837, 0.9034], ["O", 0.7169, 0.6607, 0.3855], ["B", 0.944, 0.1227, 0.2751], ["B", 0.2983, 0.1958, 0.4259], ["O", 0.0705, 0.7856, 0.7536], ["B", 0.8067, 0.9075, 0.7355], ["B", 0.1636, 0.3063, 0.8347], ["B", 0.0615, 0.8956, 0.051], ["O", 0.2169, 0.9965, 0.8868], ["B", 0.0057, 0.456, 0.4756], ["O", 0.1652, 0.8854, 0.095], ["O", 0.9739, 0.8225, 0.5871], ["O", 0.1896, 0.165, 0.4419], ["B", 0.5196, 0.721, 0.2347], ["O", 0.6371, 0.8296, 0.4106], ["O", 0.2268, 0.9091, 0.2737], ["O", 0.1201, 0.4528, 0.5032], ["O", 0.1817, 0.7074, 0.8894], ["B", 0.1311, 0.1628, 0.5362], ["O", 0.979, 0.169, 0.1804], ["B", 0.0101, 0.5776, 0.9379], ["B", 0.3397, 0.1971, 0.8014], ["B", 0.6365, 0.2631, 0.3905], ["B", 0.0584, 0.8402, 0.6597], ["B", 0.3279, 0.0185, 0.878], ["B", 0.3796, 0.8531, 0.9532], ["B", 0.2563, 0.2287, 0.242], ["O", 0.3294, 0.2022, 0.324], ["O", 0.2984, 0.6435, 0.0317], ["O", 0.906, 0.9617, 0.7442], ["B", 0.554, 0.1784, 0.0566], ["O", 0.7886, 0.8097, 0.1358], ["O", 0.1047, 0.2067, 0.0439], ["O", 0.3709, 0.0972, 0.8214], ["O", 0.8644, 0.5577, 0.1887], ["O", 0.5259, 0.6291, 0.3188], ["B", 0.4794, 0.2435, 0.5134], ["O", 0.5289, 0.2708, 0.4224], ["O", 0.6748, 0.5036, 0.3228], ["O", 0.5769, 0.0829, 0.099], ["O", 0.9848, 0.6721, 0.878], ["B", 0.7192, 0.7629, 0.4271], ["B", 0.7361, 0.9298, 0.9148], ["Mg", 0.3399, 0.6381, 0.3013], ["O", 0.2013, 0.9587, 0.4716], ["O", 0.9194, 0.2106, 0.9706], ["O", 0.8254, 0.888, 0.9698], ["O", 0.7114, 0.1984, 0.4374], ["B", 0.1052, 0.0061, 0.8897], ["O", 0.9979, 0.0468, 0.3222], ["O", 0.2845, 0.7199, 0.422], ["B", 0.9719, 0.2727, 0.519], ["O", 0.2648, 0.7518, 0.1849], ["B", 0.6239, 0.2104, 0.8816], ["O", 0.0423, 0.0695, 0.8247], ["O", 0.7269, 0.913, 0.8087], ["B", 0.2177, 0.8506, 0.1882], ["O", 0.2938, 0.6684, 0.7419], ["O", 0.1765, 0.1562, 0.2124], ["O", 0.0401, 0.4939, 0.8733], ["B", 0.6751, 0.819, 0.1481], ["O", 0.4019, 0.9537, 0.9298], ["B", 0.0677, 0.7213, 0.8343], ["O", 0.3836, 0.8179, 0.0521], ["O", 0.7881, 0.8461, 0.6495], ["B", 0.0295, 0.2328, 0.9628], ["O", 0.1782, 0.399, 0.7842], ["O", 0.963, 0.535, 0.4226], ["B", 0.1933, 0.6464, 0.9884], ["O", 0.3684, 0.2137, 0.5105], ["O", 0.1031, 0.5975, 0.0173], ["O", 0.9097, 0.5507, 0.998], ["O", 0.2029, 0.6506, 0.5778], ["O", 0.4361, 0.6715, 0.1608], ["O", 0.8457, 0.1129, 0.8243], ["O", 0.5384, 0.25, 0.6062], ["O", 0.2419, 0.231, 0.8392], ["O", 0.2127, 0.3979, 0.3537], ["B", 0.1593, 0.9785, 0.5645], ["B", 0.5224, 0.8479, 0.3834], ["O", 0.3072, 0.503, 0.2269], ["B", 0.285, 0.7232, 0.8299], ["B", 0.5137, 0.2403, 0.7102], ["O", 0.8451, 0.1651, 0.3097], ["B", 0.2643, 0.4129, 0.2586], ["O", 0.3612, 0.7886, 0.8666], ["O", 0.0753, 0.249, 0.5631], ["O", 0.5552, 0.4304, 0.1888], ["B", 0.6187, 0.9935, 0.0608], ["O", 0.731, 0.2206, 0.9236], ["O", 0.0635, 0.2874, 0.8789], ["Mg", 0.4, 0.527, 0.1047], ["O", 0.1287, 0.5652, 0.7253], ["B", 0.1132, 0.4849, 0.7961], ["O", 0.4748, 0.8041, 0.2903]]}, "run_times": ["r²SCAN and HSE06 on the channel's crystal in our DFT code (4 atoms): 11 s on 16 vCPUs (Intel Xeon).", "melt, quench and vibrations of the glass with PET-MAD, 6 runs (130 atoms): 1,581 to 2,892 s each on 4 vCPUs (AMD EPYC, Intel Xeon).", "r²SCAN relaxation of the glass in our DFT code, 6 runs (130 atoms): 589 to 1,254 s each on 16 vCPUs (Intel Xeon).", "levels of the glass in our DFT code, once with HSE06 and twice with dielectric-dependent PBE0, 6 runs (130 atoms): 321 to 657 s each on 16 vCPUs (Intel Xeon).", "melt and quench of the insulator on the channel with PET-MAD, 10 runs (319 atoms): 983 to 3,381 s each on 16 vCPUs (AMD EPYC, Intel Xeon).", "r²SCAN relaxation of the stack in our DFT code, 10 runs (409 atoms): 457 to 1,528 s each on 16 vCPUs (Intel Xeon)."]}